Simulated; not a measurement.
{"formula": "Y3Co13B2", "space_group": "P6/mmm", "property": "magnetic moments under pressure", "method": {"name": "r²SCAN, from cells of slightly less and more volume with the shape and atoms relaxed, at 0 K", "program": "dft", "known_error": "In our tests of r²SCAN on three strongly magnetic metals, the net moment's fall with pressure was within 12% of the measured one in two of them, but three times too small in YFe₂, and in 29 crystals whose d ln m/d ln V was 1 or more, another meta-GGA found no magnetic order in half, and typically differed by a factor of two in the rest."}, "notes": ["The remaining notes are on the crystal's structure and ground state.", "r²SCAN puts the magnetic metals Cr, Fe and Co too low in energy beside many of their compounds, so one that has been made can seem unstable, most of all where that element is among its competing phases.", "r²SCAN can give a metal moments that are too large, or that the real one lacks, and can choose the wrong order."], "caution": "Some of these results are doubtful; see the notes after them.", "structure": {"cell": {"a": 5.006, "c": 10.611}, "sites": [["Y", "1a", 0, 0, 0], ["Y", "2e", 0, 0, 0.3199], ["Co", "3g", 0.5, 0, 0.5], ["Co", "4h", "1/3", "2/3", 0.3218], ["Co", "6i", 0.5, 0, 0.137], ["B", "2c", "1/3", "2/3", 0]], "relaxed_in": "r²SCAN", "starting_structure": "a calculated one from the Materials Project"}, "values": {"log_moment_slope_with_log_volume": 0.96, "hydrostatic_bulk_modulus_GPa": 160}, "ground_state": {"method": "r²SCAN", "program": "dft", "energy_above_hull_meV_per_atom": 52, "magnetic_order": "ferromagnetic"}, "notes_on_the_results": {"notes": ["With 2% less and more volume (steps of 0.02 in ln V), and the shape and atoms relaxed, in the same magnetic order, the pressure changes by +3.36 and −3.06 GPa, which is a bulk modulus of 160 GPa. Each 1% of volume changes a by 0.36% and c by 0.27%.", "The integral of the spin density's size, which is 1.32 μB per atom, changes by −1.91% when squeezed and by +1.94% when stretched, so d ln m/d ln V is 0.96. The net moment changes by −0.218 and +0.218 μB per formula unit.", "Its elastic constants didn't settle whether the structure is mechanically stable, and these results are for it with its symmetry kept."]}, "run_times": {"this_property": ["r²SCAN relaxation in a fixed cell, 5 runs (18 atoms, 500 k-points, spin-polarised): from 28 s (1 step) to 54 s (3 steps) on 16 vCPUs (AMD EPYC), summing to 3.4 min."]}}